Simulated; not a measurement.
{"formula": "Rb5BiO4F2", "space_group": "Amm2", "property": "band gap", "method": {"name": "HSE06, without phonons or spin–orbit coupling, but for the values that name the coupling", "program": "dft", "known_error": "In our tests on 150 semiconductors to which it gave 1 to 4 eV, HSE06 missed the measured gap by 0.3 eV on average, and was up to about 1 eV too narrow in ionic ones."}, "notes": ["The change that spin–orbit coupling makes to the gap is from HSE06 made self-consistent with it."], "structure": {"cell": {"a": 8.152, "b": 10.212, "c": 6.613}, "sites": [["Rb", "2a", 0, 0, 0], ["Rb", "8f", 0.2558, 0.1839, 0.4906], ["Bi", "2b", 0.5, 0, -0.0059], ["O", "4c", 0.3011, 0, 0.1715], ["O", "4e", 0.5, 0.1564, 0.8106], ["F", "4d", 0, 0.2149, 0.7539]], "relaxed_in": "r²SCAN+rVV10", "starting_structure": "a calculated one from the Alexandria database"}, "values": {"band_gap_eV": 3.72, "gap_type": "direct", "valence_top_at": "Γ", "conduction_bottom_at": "Γ", "least_direct_gap_eV": 3.72, "band_gap_with_spin_orbit_eV": 3.74, "least_direct_gap_with_spin_orbit_eV": 3.74}, "ground_state": {"method": "r²SCAN+rVV10", "program": "dft", "energy_above_hull_meV_per_atom": 48, "band_gap_eV": 2.52, "band_gap_with_spin_orbit_eV": 2.55, "magnetic_order": "none"}, "run_times": {"this_property": ["HSE06 single point with band energies (12 atoms, 45 k-points, bands at 6 k-points): 19 s on 16 vCPUs (Intel Xeon).", "HSE06 single point (12 atoms, 18 k-points): 10 s on 16 vCPUs (Intel Xeon).", "HSE06+SOC single point (12 atoms, 18 k-points): 79 s on 16 vCPUs (Intel Xeon).", "Together these used 29 vCPU-minutes."]}}